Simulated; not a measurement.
{"formula": "YZnSi", "space_group": "P-6m2", "property": "relaxed structure and formation energy", "method": {"name": "r²SCAN", "program": "dft", "known_error": "On alloys and other crystals with few anions or none in our tests, it missed measured formation enthalpies by 0.05 eV per atom and volumes by 1.5% on average. Its competing phases and elements may have used any of our builds. Put on one zero, their energies agreed within 0.13 meV per atom in nine of ten, but about one magnetic run in fifty ended in another state."}, "notes": ["A learned potential took the relaxation's first steps, and DFT finished it. No distortion of lower symmetry was looked for, except any that an order of spins or orbitals brings, so the crystal may be unstable against one.", "The hull is built from a list of measured and predicted phases of these elements, in the same method. Most of those were relaxed by a learned potential and then loosely by DFT, which in a few left the potential's cell as it was.", "In our tests the cohesive energies of 22 transition metals missed by 0.4 eV per atom on average, and a compound carries its elements' errors in proportion.", "The states at the Fermi level are averaged over about 0.1 eV.", "The formation energy is relative to hcp Y (ferromagnetic in r²SCAN, unlike the real metal; the moments lower that metal by about 40 meV per Y atom), hcp Zn and diamond Si.", "The relaxed crystal is itself among the listed phases, one from the Materials Project."], "caution": "Some of these results are doubtful; see the notes after them.", "structure": {"cell": {"a": 4.083, "c": 4.07}, "sites": [["Y", "1a", 0, 0, 0], ["Zn", "1d", "1/3", "2/3", 0.5], ["Si", "1f", "2/3", "1/3", 0.5]], "relaxed_in": "r²SCAN", "before_relaxation": {"source": "a calculated one from the Materials Project", "space_group": "P-6m2", "cell": {"a": 4.082, "c": 4.072}, "sites": [["Y", "1a", 0, 0, 0], ["Zn", "1d", "1/3", "2/3", 0.5], ["Si", "1f", "2/3", "1/3", 0.5]]}}, "values": {"formation_energy_eV_per_atom": -0.723, "energy_above_hull_meV_per_atom": 0, "cohesive_energy_eV_per_atom": 4.14, "band_gap_eV": 0.0, "states_at_fermi_level_per_eV_per_atom": 0.39, "unenhanced_sommerfeld_coefficient_mJ_per_K2_per_mol_of_atoms": 0.91, "density_g_per_cm3": 5.15, "volume_Å3_per_atom": 19.59, "magnetic_order": "none", "dimensions_of_bonding": 3, "is_polar": false, "nearest_neighbours_Å": {"Zn–Si": 2.36, "Y–Si": 3.11}, "neighbours": {"Y": "6 Si at 3.11 Å and 6 Zn at 3.11 Å", "Zn": "3 Si at 2.36 Å and 6 Y at 3.11 Å", "Si": "3 Zn at 2.36 Å and 6 Y at 3.11 Å"}, "lowest_mixture_of_other_formulas": [{"formula": "Y3Zn2Si4", "space_group": "C2/m", "share_of_atoms": 0.429, "formation_energy_eV_per_atom": -0.728, "structure_is_from": "Alexandria"}, {"formula": "Y2Zn5Si", "space_group": "Cmcm", "share_of_atoms": 0.381, "formation_energy_eV_per_atom": -0.513, "structure_is_from": "Alexandria"}, {"formula": "YSi", "space_group": "Cmcm", "share_of_atoms": 0.191, "formation_energy_eV_per_atom": -0.9, "structure_is_from": "the Materials Project"}], "energy_above_that_mixture_meV_per_atom": -44}, "notes_on_the_results": {"notes": ["Another structure of this formula, one built by analogy with a form of YZnGe, in space group P6_3/mmc, lies 4 meV per atom below the crystal, which counts as a tie, and has nearly the same volume.", "No lower state came from starting with parallel spins."]}, "run_times": {"relaxation_and_ground_state": ["r²SCAN single point, 4 runs (3 atoms): from 5 s (9×9×9 k-mesh, light settings) to 8 s (9×9×9 k-mesh, spin-polarised, light settings) on 4 vCPUs (AMD EPYC), summing to 26 s.", "r²SCAN relaxation, 2 runs (3 atoms, 5 steps): 9 s (9×9×9 k-mesh) and 23 s (16×16×16 k-mesh) on 4 vCPUs (AMD EPYC).", "r²SCAN single point with band energies (3 atoms, 10×10×10 k-mesh, bands at 278 k-points): 11 s on 4 vCPUs (AMD EPYC).", "Together these used 4.6 vCPU-minutes."]}}